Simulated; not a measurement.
{"formula": "Ba3As14", "space_group": "P2_1/c", "property": "point defect", "of": {"defect": "Ge on As's site", "site": ["As", "4e", 0.2932, 0.5031, 0.1855]}, "method": {"name": "r²SCAN+rVV10 supercell at one k-point, searched from several starting structures in PBEsol, corrected for its size, and set against HSE06's band edges", "program": "VASP 6.6.1, with our DFT code for the band edges and the permittivity, and pydefect 0.10.1 for the correction", "known_error": "Twenty-four acceptors' levels were 0.26 eV from measured ones on average, and mostly too deep; formation energies were 0.5 eV off for Schottky and Frenkel pairs, nearly all in halides, and a like calculation of neutral oxygen vacancies was 0.8 eV off."}, "notes": ["Only the nearest neighbours are listed, so longer bonds may be left out.", "The remaining notes are on the crystal's structure and ground state.", "The gap in r²SCAN+rVV10 is typically 20 to 30% too narrow, by our tests."], "caution": "Some of these results are doubtful; see the notes after them.", "values": {"host_band_gap_eV": 1.76, "stable_charges": [1, -1], "further_charges_may_be_stable": true, "transition_levels": [{"charges": "+1/-1", "above_valence_band_eV": 0.4, "below_conduction_band_eV": 1.35}], "formation_energy_with_fermi_level_at_valence_band_top_eV": {"+1": 0.58, "-1": 1.39}, "formation_energy_with_fermi_level_in_mid_gap_eV": 0.51, "growth_for_these_energies": {"favours_the_defect": "most", "chemical_potentials_from_elements_at_0_K_eV": {"Ge": -0.1, "As": -0.04}, "in_equilibrium_with": ["solid BaAs₃ from the Materials Project", "solid GeAs₂ from the Materials Project"]}}, "structure": {"cell": {"a": 6.866, "b": 13.671, "c": 12.18, "beta": 124.09}, "sites": [["Ba", "2a", 0, 0, 0], ["Ba", "4e", 0.1816, 0.1565, 0.3742], ["As", "4e", 0.0409, 0.1437, 0.639], ["As", "4e", 0.2587, 0.2213, 0.1322], ["As", "4e", 0.2932, 0.5031, 0.1855], ["As", "4e", 0.3155, 0.079, 0.8724], ["As", "4e", 0.3438, 0.7183, 0.7202], ["As", "4e", 0.3539, 0.686, 0.5265], ["As", "4e", 0.3899, 0.5595, 0.8238]], "relaxed_in": "r²SCAN+rVV10", "starting_structure": "a measured one from the Crystallography Open Database"}, "ground_state": {"method": "r²SCAN+rVV10", "program": "our DFT code", "energy_above_hull_meV_per_atom": 0, "magnetic_order": "none"}, "notes_on_the_results": {"notes": ["Charges from +1 to −1 were calculated, in a supercell of 68 atoms whose images lie 12.2 Å apart. There, at one mean-value k-point, away from Γ, VASP relaxed 13 defect structures with PBEsol, and then, with r²SCAN+rVV10, the best at each charge that the defect held. A relaxation stops, often at its first step in the second functional, once it is predicted to gain under 4 meV more in the first or 8 meV in the second, and that gain is counted. One that runs out of steps may have up to 50 meV left. The size correction (after Kumagai and Oba) uses a static permittivity of 13.7 to 18.0 by axis. Of three sites it is on the one that is lowest at a charge of −1, by 0.01 and 0.58 eV in PBEsol. Its other charges were started only there, and on another site its levels may differ. Of the seven sites that As has, only three were calculated.", "Aligned by the mean electrostatic potential, HSE06's valence-band top lies 0.18 eV below r²SCAN+rVV10's, and its conduction-band bottom 0.20 eV above r²SCAN+rVV10's, whose gap is 1.38 eV with the supercell's settings. Unless it is said below, a deep level stays put while those edges move, so its depth changes by that edge's shift.", "The level (+1/−1) takes more than one electron at once, but there the charge 0 lies 0.01 eV higher with its hole self-trapped (and its self-interaction taken out), so near that a negative U isn't shown.", "At a charge of −1, it has 3 As at 2.43 to 2.56 Å, where As had 3 As at 2.40 to 2.50 Å. At a charge of +1, it has 3 As at 2.41 to 2.52 Å, where As had 3 As at 2.40 to 2.50 Å, and 2 As atoms have moved 0.7 to 0.9 Å off their sites.", "The following capture's numbers are only for information, and aren't settled, since one of its two states is never stable. At a charge of 0 the defect can capture an electron from the conduction-band bottom, which frees 1.36 eV. The atoms then move, by 4.3 amu^½ Å in mass-weighted distance, and give 0.24 eV to phonons, so the emission peaks at 1.13 eV. Of that relaxation, 0.05 eV is the correction for the cell's size, mostly for the ions' polarisation beyond it. The motion and its forces are only those within the cell. By the forces that set off that motion, the phonons' mean energy is 15 meV, and so the Huang–Rhys factor is 15. That makes the band 0.14 eV wide at half its height in the cold, and 0.26 eV at 300 K. The two states' parabolas cross 1.3 eV up, which is the classical barrier to capture without light. Any error in HSE06's gap passes into these energies. This capture is at the level (0/−1), 0.40 eV above the valence-band top and 1.36 eV below the conduction-band bottom. That isn't among the levels above, since the state at a charge of 0 misses being stable by 0.01 eV where it comes nearest. In that state the hole traps itself. It is shared by two As, which close from 3.64 to 3.37 Å and hold 20% of its orbital each.", "With the Fermi level at the valence-band top, the formation energy is 0.99 eV at a charge of 0. By these runs that charge is never stable.", "With the Fermi level less than 0.37 eV below the conduction-band bottom its energy is below zero, so it would form until it had pushed the Fermi level back."]}, "run_times": {"this_property": ["Our DFT code, r²SCAN single point (34 atoms, 12 k-points): 34 s on 4 vCPUs (AMD EPYC).", "Our DFT code, r²SCAN single point (34 atoms, 54 k-points): 30 s on 16 vCPUs (AMD EPYC).", "Our DFT code, r²SCAN single point with band energies, 3 runs (34 atoms, 12 k-points): from 56 s (bands at 49 k-points) to 66 s (bands at 55 k-points) on 16 vCPUs (AMD EPYC), summing to 3.1 min.", "Our DFT code, HSE06 single point with band energies (34 atoms, 6 k-points, bands at 6 k-points): 6.6 min on 32 vCPUs (AMD EPYC).", "Our DFT code, r²SCAN single point with band energies (34 atoms, 24 k-points, bands at 4 k-points): 23 s on 16 vCPUs (AMD EPYC).", "Our DFT code, r²SCAN DFPT Γ-point phonons, permittivity and Born charges with their ground state (34 atoms, 36 k-points, 60-point k-mesh for the density and further k-points of its own for the field's response): 13 min on 16 vCPUs (AMD EPYC).", "pydefect, finite-size charge corrections, 31 runs: 2 to 4 s each on 4 vCPUs (AMD EPYC), summing to 83 s.", "Its runs, timed or not, include those on the perfect crystal, and any on an element, but not those behind its hull of competing phases."]}}